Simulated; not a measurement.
{"material": "amorphous Sr₀.₇Al₀.₃O₀.₉₉N₀.₁₁ on Ge", "family": "amorphous insulators on silicon, germanium and other cubic channels", "design": {"channel": "Ge", "host": "Sr", "guest": "Al", "share": 0.3, "nitrogen": 0.1}, "what": "one periodic stack of amorphous Sr₀.₇Al₀.₃O₀.₉₉N₀.₁₁ and Ge(001), with two interfaces", "formula": "Al19Sr45Ge88N9O76", "method": "A stack is periodic, with two abrupt interfaces on Ge(001), and has no native oxide, interlayer, hydrogen or fixed charge. The insulator has just enough extra anions to take the electrons of the faces' cut bonds. The insulator was melted and quenched between the faces by the learned potential PET-MAD, with every mass set to 25 u, under restraints that keep the channel whole, its back bonds free of anions, the anions apart and the film unpolarised. Then r²SCAN relaxed it for up to about eight steps at one k-point, with the channel's inner planes held, and lined up the two sides by the potentials at their atoms. The insulator's edges are medians over 6 cells of the glass alone, which PET-MAD quenched and r²SCAN relaxed. They are from PBE0 with 1/ε∞ of exact exchange, in one snapshot of PET-MAD's zero-point and 300 K vibrations. The channel's edges are HSE06's at r²SCAN's lattice, with the valence edge raised as spin–orbit coupling raises r²SCAN's. The code is our DFT code, but for the channel's lattice and spin–orbit shift and the glass's ε∞, which are VASP's.", "check_against_measurements": {"summary": "This method failed its check, against internal photoemission from one group on 12 channels and photoemission from seven groups on silicon. Between channels, a change in the insulator's conduction edge over the channel's valence edge was 0.68 eV off (root mean square), where 0.5 was allowed and predicting no change gives 0.70. A change of insulator was 0.69 eV off for electrons, against 0.64, and 0.87 for holes, against 0.92. Without silica, both were about twice as far off as predicting no change. Against internal photoemission, the conduction edges of insulators other than silica lay 0.5 eV too low on silicon, on average, and 0.5 eV too high on germanium. Barriers for holes were 0.7 eV too high on average, and Al₂O₃'s and HfO₂'s on silicon 0.9 to 2.3 eV too high. Nine of the alloy channels weren't compared, SiGe among them. The channel's gap, which the barrier for electrons subtracts, is unchecked, as are the density, the permittivity and the bonds.", "properties": {}}, "caveats": ["The potential feels no long-range field, and it sets where the ions near the interface end up, and so the interface's dipole. Melting eight pairs again in r²SCAN moved their mean barriers by up to 0.7 eV, and the standard errors leave that out.", "A stack has a gap if r²SCAN gives it over 0.3 eV at its one k-point. The others are averaged in, and the mean is unsound if they are the majority.", "By our own rule, a cell is partly crystallised if its cations' strongest Bragg peak is over half a perfect crystal's. Glassy ones have 0.15 to 0.4 of it, and some lie between.", "The hybrid's gaps of these glasses can miss those of real films by about 2 eV either way. Silica's is 9.9 eV against a measured 8.9 (Afanas'ev and Stesmans, 2000)."], "this_stack": {"electron_barrier_ev": 1.593, "hole_barrier_ev": 1.824, "r2scan_gap_at_one_k_point_ev": 0.664}, "mean_of_all_stacks": {"electron_barrier_ev": 1.795, "hole_barrier_ev": 1.622, "percent_with_a_gap": 50.0}, "partly_crystallised": false, "strongest_bragg_peak_of_the_cations": 0.172, "mean_atom_of_the_channel_faces": {"bonds_to_insulator_anions": 1.75, "bonds_to_insulator_cations": 0.0, "bonds_along_the_face": 0.25, "share_with_under_four_bonds": 0.0}, "largest_force_left_ev_angstrom": 0.38, "quench_ps": 13.8, "structure_from_learned_potential": {"lattice_angstrom": [[11.361, 0.0, 0.0], [0.0, 11.361, 0.0], [0.0, 0.0, 34.855]], "sites_fractional": [["Ge", 0.0154, 0.9889, 0.4154], ["Ge", 0.2193, 0.2109, 0.4091], ["Ge", 0.9733, 0.5, 0.404], ["Ge", 0.2803, 0.7495, 0.4124], ["Ge", 0.4654, 0.9814, 0.4116], ["Ge", 0.7841, 0.2659, 0.4103], ["Ge", 0.5779, 0.5311, 0.4027], ["Ge", 0.7169, 0.7047, 0.4017], ["Ge", 0.1232, 0.3719, 0.3705], ["Ge", 0.361, 0.1124, 0.3668], ["Ge", 0.1337, 0.8652, 0.3715], ["Ge", 0.3927, 0.6148, 0.3703], ["Ge", 0.639, 0.3631, 0.3657], ["Ge", 0.8878, 0.1152, 0.3709], ["Ge", 0.6205, 0.8766, 0.3707], ["Ge", 0.8661, 0.6227, 0.3597], ["Ge", 0.9992, 0.2489, 0.3277], ["Ge", 0.2436, 0.9902, 0.3256], ["Ge", 0.0039, 0.7524, 0.3271], ["Ge", 0.2524, 0.498, 0.3292], ["Ge", 0.4953, 0.2442, 0.3282], ["Ge", 0.751, 0.0009, 0.3291], ["Ge", 0.5003, 0.7507, 0.3272], ["Ge", 0.7463, 0.4924, 0.3221], ["Ge", 0.125, 0.125, 0.2852], ["Ge", 0.375, 0.375, 0.2852], ["Ge", 0.125, 0.625, 0.2852], ["Ge", 0.375, 0.875, 0.2852], ["Ge", 0.625, 0.125, 0.2852], ["Ge", 0.875, 0.375, 0.2852], ["Ge", 0.625, 0.625, 0.2852], ["Ge", 0.875, 0.875, 0.2852], ["Ge", 0.0, 0.0, 0.2445], ["Ge", 0.25, 0.25, 0.2445], ["Ge", 0.0, 0.5, 0.2445], ["Ge", 0.25, 0.75, 0.2445], ["Ge", 0.5, 0.0, 0.2445], ["Ge", 0.75, 0.25, 0.2445], ["Ge", 0.5, 0.5, 0.2445], ["Ge", 0.75, 0.75, 0.2445], ["Ge", 0.125, 0.375, 0.2037], ["Ge", 0.375, 0.125, 0.2037], ["Ge", 0.125, 0.875, 0.2037], ["Ge", 0.375, 0.625, 0.2037], ["Ge", 0.625, 0.375, 0.2037], ["Ge", 0.875, 0.125, 0.2037], ["Ge", 0.625, 0.875, 0.2037], ["Ge", 0.875, 0.625, 0.2037], ["Ge", 0.0, 0.25, 0.163], ["Ge", 0.25, 0.0, 0.163], ["Ge", 0.0, 0.75, 0.163], ["Ge", 0.25, 0.5, 0.163], ["Ge", 0.5, 0.25, 0.163], ["Ge", 0.75, 0.0, 0.163], ["Ge", 0.5, 0.75, 0.163], ["Ge", 0.75, 0.5, 0.163], ["Ge", 0.125, 0.125, 0.1222], ["Ge", 0.375, 0.375, 0.1222], ["Ge", 0.125, 0.625, 0.1222], ["Ge", 0.375, 0.875, 0.1222], ["Ge", 0.625, 0.125, 0.1222], ["Ge", 0.875, 0.375, 0.1222], ["Ge", 0.625, 0.625, 0.1222], ["Ge", 0.875, 0.875, 0.1222], ["Ge", 0.9943, 0.0082, 0.0797], ["Ge", 0.2491, 0.2514, 0.0799], ["Ge", 0.9963, 0.5104, 0.0801], ["Ge", 0.2453, 0.7522, 0.0801], ["Ge", 0.4979, 0.0076, 0.0815], ["Ge", 0.7524, 0.2468, 0.0803], ["Ge", 0.501, 0.507, 0.0806], ["Ge", 0.7487, 0.7495, 0.0785], ["Ge", 0.1265, 0.387, 0.0416], ["Ge", 0.3775, 0.1288, 0.0378], ["Ge", 0.1203, 0.8836, 0.0397], ["Ge", 0.3821, 0.6401, 0.0381], ["Ge", 0.6388, 0.3869, 0.0427], ["Ge", 0.8704, 0.1272, 0.0341], ["Ge", 0.6217, 0.8865, 0.0399], ["Ge", 0.8784, 0.6336, 0.0342], ["Ge", 0.9915, 0.2809, 0.9996], ["Ge", 0.2779, 0.9692, 0.9991], ["Ge", 0.9775, 0.7937, 0.9941], ["Ge", 0.2786, 0.4892, 0.0009], ["Ge", 0.5045, 0.276, 0.0028], ["Ge", 0.7519, 0.9773, 0.991], ["Ge", 0.451, 0.8241, 0.0023], ["Ge", 0.7766, 0.4776, 0.9959], ["O", 0.381, 0.3725, 0.9871], ["Sr", 0.9447, 0.9195, 0.5331], ["Al", 0.4976, 0.4616, 0.6526], ["Sr", 0.7175, 0.984, 0.4624], ["Al", 0.4599, 0.7898, 0.6621], ["O", 0.9578, 0.4224, 0.532], ["O", 0.1658, 0.9352, 0.539], ["Al", 0.1446, 0.9266, 0.5885], ["O", 0.9723, 0.2456, 0.8107], ["Al", 0.2274, 0.3165, 0.856], ["O", 0.4934, 0.8284, 0.9517], ["O", 0.5773, 0.7193, 0.6821], ["Sr", 0.5066, 0.2974, 0.4722], ["Sr", 0.2147, 0.6518, 0.6205], ["O", 0.7484, 0.825, 0.7356], ["N", 0.8622, 0.8806, 0.9698], ["Sr", 0.6232, 0.7477, 0.5687], ["O", 0.6176, 0.8603, 0.8863], ["Al", 0.0366, 0.7735, 0.9045], ["O", 0.712, 0.1593, 0.732], ["Al", 0.9287, 0.7409, 0.4611], ["O", 0.6005, 0.779, 0.8066], ["Sr", 0.6508, 0.6062, 0.7448], ["O", 0.7394, 0.2119, 0.4553], ["Al", 0.548, 0.9486, 0.9229], ["O", 0.0751, 0.7757, 0.9544], ["O", 0.4086, 0.3179, 0.7744], ["N", 0.8868, 0.3786, 0.9744], ["N", 0.5679, 0.5561, 0.614], ["O", 0.2357, 0.1611, 0.8471], ["Sr", 0.7238, 0.2879, 0.671], ["Sr", 0.7033, 0.9032, 0.6721], ["Sr", 0.2551, 0.1467, 0.778], ["O", 0.4547, 0.0491, 0.9008], ["O", 0.6306, 0.4909, 0.6842], ["O", 0.8794, 0.1174, 0.5384], ["N", 0.8108, 0.693, 0.6437], ["O", 0.9291, 0.9147, 0.667], ["Al", 0.5379, 0.7653, 0.8534], ["O", 0.6921, 0.113, 0.8301], ["Al", 0.1008, 0.4048, 0.5522], ["O", 0.7976, 0.416, 0.6128], ["O", 0.9494, 0.7125, 0.5102], ["O", 0.6282, 0.9088, 0.5182], ["Sr", 0.4027, 0.4983, 0.5632], ["O", 0.3582, 0.345, 0.8818], ["O", 0.1055, 0.1189, 0.4332], ["Sr", 0.2436, 0.6112, 0.7122], ["Sr", 0.1646, 0.3607, 0.6649], ["O", 0.9728, 0.9047, 0.8861], ["Sr", 0.061, 0.4653, 0.9339], ["O", 0.1145, 0.3297, 0.5964], ["O", 0.5099, 0.0534, 0.4538], ["Sr", 0.0216, 0.0469, 0.8329], ["Sr", 0.7777, 0.0057, 0.8816], ["Al", 0.4154, 0.9817, 0.6123], ["O", 0.885, 0.3848, 0.4289], ["O", 0.1903, 0.4031, 0.7359], ["O", 0.504, 0.3033, 0.6506], ["O", 0.3163, 0.7679, 0.6734], ["O", 0.6062, 0.4835, 0.4508], ["Sr", 0.3297, 0.7133, 0.9209], ["O", 0.409, 0.7269, 0.5356], ["O", 0.2578, 0.538, 0.953], ["Sr", 0.8308, 0.7472, 0.7987], ["O", 0.6588, 0.467, 0.8011], ["O", 0.6125, 0.3855, 0.8735], ["Al", 0.7141, 0.4754, 0.8483], ["N", 0.8625, 0.4169, 0.8604], ["O", 0.773, 0.7142, 0.4505], ["Al", 0.6707, 0.4564, 0.5858], ["O", 0.5175, 0.8669, 0.6221], ["Sr", 0.1843, 0.7248, 0.5186], ["Sr", 0.3993, 0.8515, 0.7775], ["Sr", 0.4754, 0.6439, 0.4781], ["O", 0.5094, 0.6347, 0.8821], ["Sr", 0.4918, 0.4573, 0.9265], ["Al", 0.9615, 0.2915, 0.8605], ["Sr", 0.4957, 0.1832, 0.8458], ["Sr", 0.325, 0.1999, 0.9365], ["O", 0.3108, 0.2781, 0.4426], ["O", 0.0485, 0.8041, 0.6017], ["Al", 0.1018, 0.9146, 0.7631], ["O", 0.1614, 0.3056, 0.5184], ["O", 0.6731, 0.0171, 0.9466], ["Sr", 0.1906, 0.6946, 0.8176], ["Sr", 0.9107, 0.5893, 0.5741], ["Al", 0.6654, 0.6205, 0.6522], ["Sr", 0.9329, 0.2145, 0.6042], ["Sr", 0.2762, 0.9581, 0.8708], ["Sr", 0.7472, 0.298, 0.9213], ["O", 0.9539, 0.6401, 0.9037], ["Sr", 0.6967, 0.0494, 0.5656], ["O", 0.9942, 0.6203, 0.8215], ["O", 0.0925, 0.2372, 0.9631], ["N", 0.459, 0.9583, 0.6919], ["O", 0.2581, 0.6692, 0.455], ["O", 0.3474, 0.4981, 0.6562], ["Sr", 0.4997, 0.1975, 0.7261], ["O", 0.6894, 0.5165, 0.9551], ["Sr", 0.7295, 0.7003, 0.9223], ["O", 0.3461, 0.5752, 0.7739], ["O", 0.2829, 0.9041, 0.6095], ["O", 0.81, 0.8834, 0.5895], ["O", 0.1726, 0.5446, 0.557], ["N", 0.9477, 0.9031, 0.4524], ["Sr", 0.2194, 0.4483, 0.4708], ["Sr", 0.9658, 0.2354, 0.4923], ["O", 0.9142, 0.1687, 0.8889], ["Al", 0.9111, 0.572, 0.8607], ["O", 0.39, 0.8067, 0.8445], ["Sr", 0.2274, 0.166, 0.5654], ["Sr", 0.1632, 0.9333, 0.6722], ["N", 0.4183, 0.0335, 0.6721], ["Sr", 0.9319, 0.743, 0.712], ["O", 0.172, 0.7604, 0.8818], ["N", 0.4463, 0.1072, 0.583], ["Sr", 0.6643, 0.9814, 0.7762], ["O", 0.5485, 0.2569, 0.9547], ["O", 0.5763, 0.3347, 0.573], ["O", 0.3839, 0.8585, 0.4339], ["O", 0.2396, 0.9993, 0.9499], ["Sr", 0.4247, 0.9378, 0.5138], ["O", 0.945, 0.2703, 0.6759], ["Sr", 0.8044, 0.5126, 0.4874], ["Al", 0.5416, 0.2213, 0.6075], ["O", 0.866, 0.5606, 0.741], ["O", 0.1306, 0.0353, 0.7314], ["Sr", 0.7608, 0.2725, 0.793], ["O", 0.6724, 0.147, 0.6251], ["O", 0.453, 0.0536, 0.7758], ["O", 0.0876, 0.5667, 0.6651], ["O", 0.1348, 0.7794, 0.7416], ["Sr", 0.9283, 0.0942, 0.7154], ["Sr", 0.4597, 0.4872, 0.8304], ["Al", 0.2967, 0.4248, 0.7713], ["O", 0.0972, 0.0568, 0.6096], ["O", 0.7113, 0.5535, 0.5473], ["O", 0.1961, 0.9332, 0.803], ["O", 0.2218, 0.4114, 0.8157], ["Al", 0.9019, 0.8235, 0.6252], ["O", 0.9951, 0.6015, 0.4428], ["O", 0.0958, 0.3428, 0.8801], ["Sr", 0.0138, 0.4445, 0.7801], ["Sr", 0.0234, 0.0428, 0.9417], ["Sr", 0.9003, 0.4902, 0.6735], ["O", 0.9538, 0.9301, 0.7787], ["O", 0.4028, 0.4619, 0.4984], ["O", 0.7621, 0.6265, 0.8564]]}, "structure_after_r2scan": {"lattice_angstrom": [[11.361, 0.0, 0.0], [0.0, 11.361, 0.0], [0.0, 0.0, 34.855]], "sites_fractional": [["Ge", 0.0162, 0.9925, 0.4143], ["Ge", 0.2225, 0.2128, 0.4099], ["Ge", 0.9733, 0.5047, 0.4032], ["Ge", 0.2803, 0.7534, 0.4101], ["Ge", 0.4686, 0.9851, 0.412], ["Ge", 0.7796, 0.2744, 0.4084], ["Ge", 0.5766, 0.5378, 0.4019], ["Ge", 0.716, 0.7097, 0.4003], ["Ge", 0.1252, 0.3752, 0.371], ["Ge", 0.3621, 0.1141, 0.3669], ["Ge", 0.1329, 0.8693, 0.3706], ["Ge", 0.3922, 0.6198, 0.3691], ["Ge", 0.6357, 0.3697, 0.3647], ["Ge", 0.8867, 0.1198, 0.3712], ["Ge", 0.6209, 0.8816, 0.3703], ["Ge", 0.8664, 0.6265, 0.3591], ["Ge", 0.0008, 0.2512, 0.3277], ["Ge", 0.2453, 0.992, 0.3249], ["Ge", 0.0052, 0.7537, 0.326], ["Ge", 0.2538, 0.4998, 0.3286], ["Ge", 0.4958, 0.2456, 0.3276], ["Ge", 0.7519, 0.0033, 0.3285], ["Ge", 0.5023, 0.7533, 0.3265], ["Ge", 0.7478, 0.4945, 0.3217], ["Ge", 0.125, 0.125, 0.2852], ["Ge", 0.375, 0.375, 0.2852], ["Ge", 0.125, 0.625, 0.2852], ["Ge", 0.375, 0.875, 0.2852], ["Ge", 0.625, 0.125, 0.2852], ["Ge", 0.875, 0.375, 0.2852], ["Ge", 0.625, 0.625, 0.2852], ["Ge", 0.875, 0.875, 0.2852], ["Ge", 0.0, 0.0, 0.2445], ["Ge", 0.25, 0.25, 0.2445], ["Ge", 0.0, 0.5, 0.2445], ["Ge", 0.25, 0.75, 0.2445], ["Ge", 0.5, 0.0, 0.2445], ["Ge", 0.75, 0.25, 0.2445], ["Ge", 0.5, 0.5, 0.2445], ["Ge", 0.75, 0.75, 0.2445], ["Ge", 0.125, 0.375, 0.2037], ["Ge", 0.375, 0.125, 0.2037], ["Ge", 0.125, 0.875, 0.2037], ["Ge", 0.375, 0.625, 0.2037], ["Ge", 0.625, 0.375, 0.2037], ["Ge", 0.875, 0.125, 0.2037], ["Ge", 0.625, 0.875, 0.2037], ["Ge", 0.875, 0.625, 0.2037], ["Ge", 0.0, 0.25, 0.163], ["Ge", 0.25, 0.0, 0.163], ["Ge", 0.0, 0.75, 0.163], ["Ge", 0.25, 0.5, 0.163], ["Ge", 0.5, 0.25, 0.163], ["Ge", 0.75, 0.0, 0.163], ["Ge", 0.5, 0.75, 0.163], ["Ge", 0.75, 0.5, 0.163], ["Ge", 0.125, 0.125, 0.1222], ["Ge", 0.375, 0.375, 0.1222], ["Ge", 0.125, 0.625, 0.1222], ["Ge", 0.375, 0.875, 0.1222], ["Ge", 0.625, 0.125, 0.1222], ["Ge", 0.875, 0.375, 0.1222], ["Ge", 0.625, 0.625, 0.1222], ["Ge", 0.875, 0.875, 0.1222], ["Ge", 0.9947, 0.005, 0.0805], ["Ge", 0.2498, 0.2496, 0.0809], ["Ge", 0.9964, 0.5079, 0.0808], ["Ge", 0.246, 0.749, 0.0813], ["Ge", 0.498, 0.0052, 0.0824], ["Ge", 0.7524, 0.2449, 0.0813], ["Ge", 0.501, 0.5047, 0.0813], ["Ge", 0.7489, 0.7473, 0.0796], ["Ge", 0.1227, 0.3799, 0.0428], ["Ge", 0.3721, 0.121, 0.0391], ["Ge", 0.1167, 0.8751, 0.0416], ["Ge", 0.3778, 0.6325, 0.039], ["Ge", 0.633, 0.3789, 0.0438], ["Ge", 0.8659, 0.1196, 0.0354], ["Ge", 0.6168, 0.8775, 0.0419], ["Ge", 0.8723, 0.6258, 0.0353], ["Ge", 0.9874, 0.2719, 0.0018], ["Ge", 0.2735, 0.9589, 0.0017], ["Ge", 0.9737, 0.7834, 0.9969], ["Ge", 0.2746, 0.48, 0.0022], ["Ge", 0.4976, 0.266, 0.0048], ["Ge", 0.7473, 0.965, 0.9934], ["Ge", 0.4457, 0.8135, 0.0048], ["Ge", 0.7708, 0.4657, 0.9976], ["O", 0.3755, 0.3628, 0.9892], ["Sr", 0.9501, 0.926, 0.5346], ["Al", 0.4847, 0.4586, 0.6486], ["Sr", 0.7178, 0.9978, 0.4698], ["Al", 0.4448, 0.8006, 0.6606], ["O", 0.9377, 0.4162, 0.5331], ["O", 0.1771, 0.9156, 0.5421], ["Al", 0.1364, 0.9314, 0.5905], ["O", 0.9612, 0.2303, 0.8141], ["Al", 0.2168, 0.2946, 0.8582], ["O", 0.4862, 0.8106, 0.9545], ["O", 0.5589, 0.7153, 0.6792], ["Sr", 0.5098, 0.3046, 0.4781], ["Sr", 0.197, 0.634, 0.6204], ["O", 0.7384, 0.7943, 0.7388], ["N", 0.8604, 0.8724, 0.973], ["Sr", 0.5971, 0.7426, 0.568], ["O", 0.6102, 0.8416, 0.8893], ["Al", 0.0316, 0.7576, 0.9079], ["O", 0.708, 0.135, 0.7328], ["Al", 0.9274, 0.7454, 0.4602], ["O", 0.5916, 0.763, 0.809], ["Sr", 0.642, 0.5901, 0.7432], ["O", 0.7318, 0.2283, 0.4535], ["Al", 0.5411, 0.93, 0.9255], ["O", 0.0699, 0.7578, 0.9578], ["O", 0.4001, 0.3025, 0.7722], ["N", 0.8821, 0.3686, 0.9768], ["N", 0.5541, 0.5567, 0.6112], ["O", 0.2193, 0.1384, 0.8527], ["Sr", 0.6985, 0.2782, 0.669], ["Sr", 0.6938, 0.8809, 0.6797], ["Sr", 0.2437, 0.1354, 0.7826], ["O", 0.4456, 0.0297, 0.9044], ["O", 0.618, 0.4857, 0.6816], ["O", 0.8322, 0.0935, 0.523], ["N", 0.7992, 0.6897, 0.6461], ["O", 0.9159, 0.9074, 0.6699], ["Al", 0.5316, 0.7464, 0.8555], ["O", 0.6931, 0.0891, 0.8332], ["Al", 0.0842, 0.404, 0.5511], ["O", 0.7822, 0.423, 0.6096], ["O", 0.9437, 0.7162, 0.5092], ["O", 0.6049, 0.893, 0.5169], ["Sr", 0.388, 0.5031, 0.5608], ["O", 0.3492, 0.3274, 0.8825], ["O", 0.1065, 0.1211, 0.4321], ["Sr", 0.2437, 0.6008, 0.7121], ["Sr", 0.1529, 0.3558, 0.665], ["O", 0.9739, 0.8924, 0.8904], ["Sr", 0.0551, 0.4536, 0.936], ["O", 0.1012, 0.3353, 0.5965], ["O", 0.5094, 0.056, 0.4542], ["Sr", 0.0101, 0.0302, 0.835], ["Sr", 0.7752, 0.9838, 0.8853], ["Al", 0.4117, 0.0033, 0.6157], ["O", 0.883, 0.39, 0.4268], ["O", 0.1777, 0.3934, 0.7353], ["O", 0.4998, 0.3066, 0.6399], ["O", 0.3025, 0.7556, 0.6683], ["O", 0.6001, 0.4932, 0.4501], ["Sr", 0.3297, 0.6933, 0.92], ["O", 0.3931, 0.717, 0.5363], ["O", 0.2526, 0.5242, 0.9542], ["Sr", 0.8216, 0.715, 0.7989], ["O", 0.6554, 0.4493, 0.8029], ["O", 0.6055, 0.3639, 0.8748], ["Al", 0.7068, 0.4571, 0.8505], ["N", 0.853, 0.4, 0.8657], ["O", 0.773, 0.7197, 0.4483], ["Al", 0.6568, 0.4613, 0.5816], ["O", 0.498, 0.8712, 0.6182], ["Sr", 0.1772, 0.7195, 0.5164], ["Sr", 0.3937, 0.8421, 0.7817], ["Sr", 0.4721, 0.6552, 0.4778], ["O", 0.5065, 0.6136, 0.8833], ["Sr", 0.4853, 0.4384, 0.9262], ["Al", 0.9537, 0.2766, 0.8636], ["Sr", 0.4929, 0.1537, 0.8478], ["Sr", 0.3177, 0.1862, 0.9379], ["O", 0.3121, 0.2742, 0.4448], ["O", 0.0518, 0.8069, 0.6098], ["Al", 0.0902, 0.8996, 0.7656], ["O", 0.1443, 0.3034, 0.5176], ["O", 0.6654, 0.999, 0.9495], ["Sr", 0.1791, 0.6837, 0.8187], ["Sr", 0.8922, 0.5997, 0.5721], ["Al", 0.6501, 0.6177, 0.6504], ["Sr", 0.9033, 0.2309, 0.5991], ["Sr", 0.265, 0.9392, 0.8739], ["Sr", 0.7421, 0.283, 0.9235], ["O", 0.9441, 0.6273, 0.9066], ["Sr", 0.6826, 0.0179, 0.5677], ["O", 0.989, 0.5963, 0.8245], ["O", 0.0878, 0.2276, 0.9654], ["N", 0.4558, 0.9487, 0.6917], ["O", 0.2558, 0.6733, 0.4523], ["O", 0.3336, 0.4873, 0.6555], ["Sr", 0.4916, 0.1596, 0.7304], ["O", 0.6819, 0.4996, 0.9568], ["Sr", 0.7214, 0.6807, 0.9238], ["O", 0.3271, 0.556, 0.7779], ["O", 0.2626, 0.9592, 0.6182], ["O", 0.8153, 0.8632, 0.5868], ["O", 0.1565, 0.5427, 0.5546], ["N", 0.9549, 0.905, 0.4517], ["Sr", 0.2148, 0.4452, 0.4699], ["Sr", 0.9454, 0.2362, 0.4903], ["O", 0.9072, 0.1537, 0.8926], ["Al", 0.9042, 0.5539, 0.8639], ["O", 0.3828, 0.7882, 0.8489], ["Sr", 0.2167, 0.1701, 0.5677], ["Sr", 0.1554, 0.9052, 0.6771], ["N", 0.4345, 0.0404, 0.6719], ["Sr", 0.9283, 0.7233, 0.7125], ["O", 0.1647, 0.7384, 0.8846], ["N", 0.4455, 0.1083, 0.5781], ["Sr", 0.6671, 0.9568, 0.7794], ["O", 0.5411, 0.242, 0.9572], ["O", 0.5655, 0.3452, 0.5624], ["O", 0.3837, 0.8608, 0.4313], ["O", 0.2321, 0.9896, 0.9535], ["Sr", 0.406, 0.9426, 0.5177], ["O", 0.9234, 0.266, 0.6721], ["Sr", 0.7967, 0.5191, 0.4859], ["Al", 0.5408, 0.2294, 0.597], ["O", 0.8567, 0.5448, 0.7426], ["O", 0.1144, 0.0246, 0.7356], ["Sr", 0.7528, 0.2511, 0.7944], ["O", 0.681, 0.1697, 0.6129], ["O", 0.4477, 0.0405, 0.7869], ["O", 0.074, 0.5622, 0.6692], ["O", 0.1306, 0.7703, 0.7414], ["Sr", 0.9201, 0.0907, 0.71], ["Sr", 0.4534, 0.4622, 0.8294], ["Al", 0.2843, 0.4051, 0.7708], ["O", 0.0499, 0.0588, 0.5925], ["O", 0.6993, 0.5616, 0.5443], ["O", 0.1871, 0.9162, 0.8055], ["O", 0.2102, 0.3673, 0.8139], ["Al", 0.8948, 0.8184, 0.6273], ["O", 0.9938, 0.6041, 0.4424], ["O", 0.0883, 0.3304, 0.8827], ["Sr", 0.0052, 0.4275, 0.78], ["Sr", 0.0178, 0.0346, 0.944], ["Sr", 0.8832, 0.4819, 0.6713], ["O", 0.9447, 0.8983, 0.7842], ["O", 0.3949, 0.4698, 0.4962], ["O", 0.7551, 0.608, 0.8588]]}, "definitions": "The barrier for holes is the channel's valence edge less the insulator's, and that for electrons is the insulator's conduction edge less the channel's. By our own rule, the glass's valence edge passes over one filled level for every 20 anions, which in oxides usually puts it 0.2 to 0.7 eV under the highest, and with nitrogen can put it further. Its conduction edge passes over up to as many empty levels that are spread over fewer than ten atoms.", "run_times": ["r²SCAN and HSE06 on the channel's crystal in our DFT code (8 atoms): 44 s on 16 vCPUs (Intel Xeon).", "melt, quench and vibrations of the glass with PET-MAD, 6 runs (111 atoms): 1,860 to 1,926 s each on 4 vCPUs (AMD EPYC).", "r²SCAN relaxation of the glass in our DFT code, 6 runs (111 atoms): 168 to 1,199 s each on 16 vCPUs (Intel Xeon).", "levels of the glass in our DFT code, once with HSE06 and twice with dielectric-dependent PBE0, 6 runs (111 atoms): 402 to 811 s each on 16 vCPUs (Intel Xeon).", "melt and quench of the insulator on the channel with PET-MAD, 10 runs (237 atoms): 472 to 1,606 s each on 16 vCPUs (AMD EPYC, Intel Xeon).", "r²SCAN relaxation of the stack in our DFT code, 10 runs (237 atoms): 484 to 1,150 s each on 16 vCPUs (AMD EPYC, Intel Xeon)."]}